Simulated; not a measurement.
{"formula": "Hf2Cu", "space_group": "I4/mmm", "property": "relaxed structure and ground state", "method": {"name": "MS2", "program": "VASP 6.6.1", "in_general": "The crystal is relaxed with density functional theory in VASP, a plane-wave PAW code, using MS2, a meta-GGA functional, with spin. DFT starts from a learned potential's guess (PET-MAD or PET-OMat) where that lies near the starting structure, and from the starting structure too where the guess goes far. A few collinear magnetic orders are tried wherever a moment survives, and the relaxation keeps the starting symmetry unless such an order lowers it. All this is at 0 K, for perfectly ordered crystals, without zero-point energy, spin–orbit coupling, a Hubbard U or long-range dispersion forces. VASP gives the energies, forces and stresses, and our own optimiser moves the atoms and the cell, with the stress corrected for the finite cutoff. In our tests, runs on one structure settled in states up to 0.17 eV per atom apart, and volumes were up to 8% too small."}, "structure": {"cell": {"a": 3.137, "c": 10.99}, "sites": [["Hf", "4e", 0, 0, 0.344], ["Cu", "2a", 0, 0, 0]], "relaxed_in": "MS2", "starting_structure": "a measured one from the Crystallography Open Database", "before_relaxation": {"space_group": "I4/mmm", "cell": {"a": 3.17, "c": 11.133}, "sites": [["Hf", "4e", 0, 0, 0.34], ["Cu", "2a", 0, 0, 0]]}}, "values": {"volume_Å3_per_atom": 18.02, "density_g_per_cm3": 12.91, "formation_energy_eV_per_atom": -0.162, "band_gap_eV": 0.0, "magnetic_order": "none"}, "measured": ["Measured at an unlisted temperature: a = 3.170 Å and c = 11.133 Å (Transactions of the Metallurgical Society of AIME 224, 195, 1962; COD 1524980). The relaxed volume is 3.3% smaller. In the measured cell, the relaxed fractional coordinates put every atom within 0.05 Å of its measured place."], "notes_on_the_results": {"notes": ["Relaxed Hf₂Cu: space group I4/mmm, 3 atoms in the primitive cell, 18.02 Å³ per atom, 12.91 g/cm³", "Neighbours: Hf has 4 Cu at 2.80 Å and 9 Hf (4 at 3.03, 4 at 3.14 and 1 at 3.43 Å). Cu has 8 Hf at 2.80 Å and 4 Cu at 3.14 Å [distorted cuboctahedron].", "Formation energy: −0.162 eV per atom, from hcp Hf (space group P6_3/mmc) and fcc Cu (space group Fm-3m).", "Magnetism: no moments. No lower state came from starting with parallel spins.", "Band gap (MS2): none, so it is a metal. The density of states at the Fermi level, averaged over about 0.1 eV, is 0.45 per eV per atom."]}, "run_times": {"this_calculation": ["VASP, MS2 single point, 3 runs (3 atoms, light settings): from 63 s (400 k-points) to 3.1 min (400 k-points, spin-polarised) on 4 vCPUs (AMD EPYC), summing to 5.6 min.", "The learned potential PET-OMat, finite-difference Hessian to precondition DFT's relaxation, 2 runs (3 atoms): 12 s each on 4 vCPUs.", "VASP, MS2 relaxation (3 atoms, 400 k-points, 3 steps): 6.4 min on 4 vCPUs (AMD EPYC).", "VASP, MS2 relaxation (3 atoms, 2,304 k-points, 3 steps): 6.7 min on 16 vCPUs (AMD EPYC).", "VASP, MS2 single point with band energies (3 atoms, 800 k-points, bands at 184 k-points): 6.0 min on 4 vCPUs (AMD EPYC).", "Together these used 3.0 vCPU-hours."]}}